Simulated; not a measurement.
{"formula": "YbRuB4", "space_group": "Pbam", "property": "orbital make-up of the electronic states", "method": {"name": "r²SCAN, with Löwdin's projections of the states", "program": "our DFT code", "known_error": "In our tests on 61 crystals, our DFT code and VASP agreed within 0.05 eV on a centre and 1 point on a share nine times in ten, but another choice of orbitals often changes a share by 10 to 60% of itself, and typically moves a centre by 0.1 eV, or by 0.3 for an early metal's d and 0.7 for a metal's p."}, "notes": ["Our DFT code projects the states on free atoms' orbitals, made orthogonal by Löwdin's method, and our own script averages over energy, so counts and shares are approximate.", "A shell's centre is the mean energy of the middle 80% of its filled states, over all its element's atoms, and its marks are the means around their 10% and 90% points. Its count includes its share of the bonds, so a formally empty shell has one too.", "Energies are from the Fermi level, and states are counted down to −12 eV, or −17 for Yb 5d and B 2p. A shell may have gaps between its marks, so its centre is a mean and needn't be a level. Weight in a distant band can pull a mark far out, and the centre too.", "Densities of states are of both spins, and are converged to about 5%, except beside narrow peaks and in dips. Those at the Fermi level are averaged over about 0.1 eV, so beside a steep edge they take in its tail.", "The rest of the states lies in shells that aren't named, such as most elements' outer s, or in no orbital, as between the atoms. Most metals' empty p shells aren't projected on, so their neighbours' counts and shares take in part of that weight.", "The d shell of Yb is wide enough to take in part of the neighbours' states, so its weight in the filled states and at the Fermi level can be too high.", "These states are calculated without spin–orbit coupling, which would split Yb 4f.", "The remaining notes are on the crystal's structure and ground state.", "r²SCAN binds trivalent Yb too weakly, by about 0.6 eV for each Yb atom beyond its usual error, and divalent YbCl₂ by 0.4, in our tests against measurement. It also puts Yb's filled 4f levels too high, which narrows the gap of a compound of divalent Yb or closes it."], "caution": "The crystal's structure or ground state is in some doubt; see the notes after the results.", "values": {"filled_shells": {"Yb 5d": {"electrons_per_atom": 2.0, "centre_eV": -4.96, "lower_mark_eV": -11.0, "upper_mark_eV": -1.2}, "Yb 4f": {"electrons_per_atom": 13.5, "centre_eV": -0.78, "lower_mark_eV": -1.2, "upper_mark_eV": -0.4}, "Ru 4d": {"electrons_per_atom": 7.0, "centre_eV": -3.33, "lower_mark_eV": -7.0, "upper_mark_eV": -0.9}, "B 2p": {"electrons_per_atom": 2.4, "centre_eV": -4.58, "lower_mark_eV": -9.4, "upper_mark_eV": -1.6}}, "states_at_the_fermi_level_per_eV_per_atom": 0.48, "mean_states_per_eV_per_atom_in_ranges_from_the_fermi_level": {"−1.5 to 0 eV": 1.69, "−0.3 to 0 eV": 0.7, "0 to 0.3 eV": 0.41, "0 to 1.5 eV": 0.27}, "shares_at_the_fermi_level_percent": {"Yb 4f": 62, "Ru 4d": 20, "B 2p": 13, "Yb 5d": 4, "the rest": 1}, "states_at_the_fermi_level_per_eV_per_atom_of_its_element": {"Yb 5d": 0.11, "Yb 4f": 1.8, "Ru 4d": 0.58, "B 2p": 0.091}}, "structure": {"cell": {"a": 5.927, "b": 11.467, "c": 3.493}, "sites": [["Yb", "4g", 0.1292, 0.1498, 0], ["Ru", "4g", 0.1379, 0.4099, 0], ["B", "4h", 0.0245, 0.6925, 0.5], ["B", "4h", 0.1133, 0.5474, 0.5], ["B", "4h", 0.135, 0.9696, 0.5], ["B", "4h", 0.2114, 0.8142, 0.5]], "relaxed_in": "r²SCAN", "starting_structure": "a calculated one from the Open Quantum Materials Database"}, "ground_state": {"method": "r²SCAN", "program": "our DFT code", "energy_above_hull_meV_per_atom": 0, "magnetic_order": "antiferromagnetic"}, "notes_on_the_results": {"notes": ["Within 1.5 eV of the Fermi level the density of states, per eV and atom and averaged over about 0.1 eV, is highest (4.01) at −0.85 eV. It stays above half of that from −1.03 to −0.43 eV. Within 1.5 eV of the Fermi level it is lowest (0.16) at +0.50 eV.", "The remaining notes are on the crystal's structure and ground state.", "DFT often gives a metal weak moments that the real one lacks, so this one's may not be real.", "Spin–orbit coupling takes the ground state's density of states at the Fermi level from 0.48 to 0.66 per eV per atom. So large a change may come from a sharp peak, and is then unreliable."]}, "run_times": {"this_property": ["Our DFT code, r²SCAN single point with density of states (48 atoms, 90 k-points, 660-point k-mesh for the density of states, spin-polarised): 5.0 min on 16 vCPUs (AMD EPYC)."]}}